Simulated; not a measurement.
{"formula": "Cd2SbAt", "space_group": "I-42d", "property": "orbital make-up of the electronic states", "method": {"name": "r²SCAN+rVV10, with Löwdin's projections of the states", "program": "our DFT code", "known_error": "In our tests on 61 crystals, our DFT code and VASP agreed within 0.05 eV on a centre and 1 point on a share nine times in ten, but another choice of orbitals often changes a share by 10 to 60% of itself, and typically moves a centre by 0.1 eV, or by 0.3 for an early metal's d and 0.7 for a metal's p."}, "notes": ["Our DFT code projects the states on free atoms' orbitals, made orthogonal by Löwdin's method, and our own script averages over energy, so counts and shares are approximate.", "A shell's centre is the mean energy of the middle 80% of its filled states, over all its element's atoms, and its marks are the means around their 10% and 90% points. Its count includes its share of the bonds, so a formally empty shell has one too.", "In our tests against measurement (in arXiv:1505.05245 and arXiv:2007.11150), r²SCAN put the d states of Zn and Cd 1.6 to 3.2 eV too high.", "Energies are from the valence-band top, and states are counted down to −17 eV. A shell may have gaps between its marks, so its centre is a mean and needn't be a level. Weight in a distant band can pull a mark far out, and the centre too.", "The shares of the highest filled and the lowest empty state are means over any states that are degenerate with them. Those within 0.3 eV can differ, since a flatter band nearby can outweigh that state.", "These states are calculated without spin–orbit coupling, which would split At 6p and Sb 5p, and could mix or swap the make-up of the band edges.", "The remaining notes are on the crystal's structure and ground state.", "Nearly all the compounds of At from which the hull is built are copies of like elements' compounds, so a missing competing phase is likelier than usual.", "Spin–orbit coupling, left out unless a result names it, is strong in At. In our r²SCAN tests it raised four astatides' formation energies by 0.2 eV per At atom, lowered KAtF₄'s by as much, and narrowed the astatides' gaps by up to 0.9 eV.", "The ground state's two gaps alone don't show whether spin–orbit coupling has inverted the bands.", "Without spin–orbit coupling, a narrow gap in r²SCAN+rVV10 of a compound of Sb, Te, Hg or Tl can be too wide as well as too narrow.", "With spin–orbit coupling a gap in r²SCAN+rVV10 is usually too narrow, unless the bands are inverted, so it needn't be nearer the real one than the gap without."], "caution": "Some of these results are doubtful; see the notes after them.", "structure": {"cell": {"a": 6.679, "c": 13.741}, "sites": [["Cd", "8d", 0.1956, 0.25, 0.125], ["Sb", "4a", 0, 0, 0], ["At", "4b", 0, 0, 0.5]], "relaxed_in": "r²SCAN+rVV10", "starting_structure": "a guess, made by putting other elements into another crystal's structure, with its cell estimated from like compounds, by learned potentials and a fit to DFT's volumes"}, "values": {"filled_shells": {"Cd 4d": {"electrons_per_atom": 10.0, "centre_eV": -8.37, "lower_mark_eV": -8.7, "upper_mark_eV": -8.0}, "Sb 5s": {"electrons_per_atom": 1.8, "centre_eV": -8.57, "lower_mark_eV": -9.7, "upper_mark_eV": -5.3}, "Sb 5p": {"electrons_per_atom": 4.5, "centre_eV": -1.38, "lower_mark_eV": -4.2, "upper_mark_eV": -0.3}, "At 6p": {"electrons_per_atom": 5.6, "centre_eV": -2.66, "lower_mark_eV": -4.0, "upper_mark_eV": -1.2}}, "shares_within_0.3_eV_of_the_valence_band_top_percent": {"Sb 5p": 75, "At 6p": 15, "Cd 4d": 3, "the rest": 7}, "shares_within_0.3_eV_of_the_conduction_band_bottom_percent": {"Sb 5s": 21, "Sb 5p": 7, "At 6p": 3, "Cd 4d": 1, "the rest": 68}, "shares_of_the_highest_filled_state_percent": {"Sb 5p": 66, "At 6p": 24, "Cd 4d": 3, "the rest": 7}, "shares_of_the_lowest_empty_state_percent": {"Sb 5s": 24, "the rest": 76}}, "ground_state": {"method": "r²SCAN+rVV10", "program": "our DFT code", "energy_above_hull_meV_per_atom": 40, "magnetic_order": "none"}, "notes_on_the_results": {"notes": ["At the conduction-band bottom the band is so light that few k-points lie near it, so the shares within 0.3 eV of it may be off by 10 points.", "The rest of the states lies in shells that aren't named, such as most elements' outer s, or in no orbital, as between the atoms. At the conduction-band bottom it is so large that the named shells are a poor description. Most metals' empty p shells aren't projected on, so their neighbours' counts and shares take in part of that weight."]}, "run_times": {"this_property": ["Our DFT code, r²SCAN+rVV10 single point with density of states (8 atoms, 5×5×5 k-mesh, 9×9×9 k-mesh for the density of states): 53 s on 16 vCPUs (Intel Xeon)."]}}